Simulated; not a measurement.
{"formula": "C4H7N3O5S", "space_group": "Cc", "property": "effective masses", "method": {"name": "r²SCAN+rVV10 without spin–orbit coupling or phonons, as the bare bands' conductivity masses, averaged over each edge's carriers at 300 K", "program": "The DFT code and BoltzTraP2 26.3.1"}, "notes": ["A carrier's mass is the harmonic mean over directions.", "The distance to the next band is the least at one k-point, among the states within 0.1 eV of the edge.", "A density-of-states mass gives the effective density of states at 300 K, and can lie under the conductivity mass where a band isn't parabolic.", "Values are capped at 50 mₑ. A heavier mass is only rough, and the interpolation's noise can make it far too light.", "Coordinates of k are in the reciprocal axes of the conventional cell.", "The remaining notes are on the crystal's structure and ground state.", "In a crystal of molecules, the gap in r²SCAN+rVV10 was typically 35 to 45% narrower than by G₀W₀ in our tests."], "structure": {"cell": {"a": 14.46, "b": 7.408, "c": 7.352, "beta": 110.24}, "sites": [["C", "4a", 0, 0.0504, 0], ["C", "4a", 0.0288, 0.3674, 0.0244], ["C", "4a", 0.3899, 0.2468, 0.2689], ["C", "4a", 0.4476, 0.0981, 0.3672], ["H", "4a", 0.0776, 0.4714, 0.1081], ["H", "4a", 0.1155, 0.1707, 0.2097], ["H", "4a", 0.1222, 0.1827, 0.6545], ["H", "4a", 0.2732, 0.3445, 0.0443], ["H", "4a", 0.2865, 0.1108, 0.0513], ["H", "4a", 0.3817, 0.4703, 0.7733], ["H", "4a", 0.4263, 0.0382, 0.8173], ["O", "4a", 0.0203, 0.1069, 0.556], ["O", "4a", 0.1881, 0.2464, 0.711], ["O", "4a", 0.2028, 0.4273, 0.4429], ["O", "4a", 0.2121, 0.1004, 0.4337], ["O", "4a", 0.3438, 0.272, 0.6685], ["N", "4a", 0.0547, 0.1959, 0.0882], ["N", "4a", 0.3114, 0.2332, 0.1119], ["N", "4a", 0.4185, 0.4142, 0.3427], ["S", "4a", 0.2386, 0.2633, 0.5546]], "relaxed_in": "r²SCAN+rVV10", "starting_structure": "a measured one from the Crystallography Open Database"}, "values": {"electron_mass_mₑ": 15, "electron_masses_by_direction_mₑ": {"along c": 5.9, "along b": 48, "normal to the bc plane": "over 50"}, "electron_density_of_states_mass_mₑ": 12, "effective_density_of_conduction_states_at_300_K_per_cm3": 1.1e+21, "conduction_bottom_at": "zone-boundary point k = (1, 0, 0)", "distance_to_the_next_conduction_band_eV": 0.0, "hole_mass_mₑ": 13, "hole_masses_by_direction_mₑ": {"at 12° from the normal to the ab plane": 9.6, "along b": 13, "at 12° from a": 18}, "hole_density_of_states_mass_mₑ": 12, "effective_density_of_valence_states_at_300_K_per_cm3": 1.1e+21, "valence_top_at": "near k = (0, 0.4, 0)", "distance_to_the_next_valence_band_eV": 0.0}, "ground_state": {"method": "r²SCAN+rVV10", "program": "dft", "energy_above_hull_meV_per_atom": 96, "magnetic_order": "none"}, "notes_on_the_results": {"notes": ["Electrons, whose edge lies at the zone-boundary point k = (1, 0, 0): 5.94 mₑ along c, 47.7 along b and 130 normal to the bc plane, with a harmonic mean of 15.2. Their density-of-states mass, with all bands and valleys, is 12.5 mₑ. At the edge's own wavevector, the next band lies 0.16 eV higher. Among the states within 0.1 eV of the edge, that vertical distance falls to zero."], "on_the_method": {"known_error": "We have no test on crystals of molecules or on bands as narrow as its electrons' and holes', whose masses depend strongly on the functional, and whose real carriers often hop as small polarons."}}, "run_times": {"this_property": ["r²SCAN+rVV10 single point with band energies, 6 runs (40 atoms, 24 k-points): from 7 s (bands at 1 k-point) to 42 s (bands at 320 k-points) on 16 vCPUs, summing to 2.4 min.", "BoltzTraP2, band interpolation and Boltzmann transport (40 atoms, 6 bands, 311 irreducible k-points): 5 s on 4 vCPUs (AMD EPYC).", "Together these used 39 vCPU-minutes."]}}